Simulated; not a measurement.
{"formula": "Rb2TaBr6", "space_group": "Fm-3m", "property": "magnetic ground state among collinear orders", "method": {"name": "r²SCAN+rVV10", "program": "dft", "known_error": "On insulators without a U in our tests, it told rightly whether a magnet has a net moment or is an antiferromagnet in 124 of 135, missed measured ordered moments by 0.4 μB on average, and gave an order to 9 of 22 that really have none. Its competing phases and elements may have used any of our builds. Put on one zero, their energies agreed within 0.13 meV per atom in nine of ten, but about one magnetic run in fifty ended in another state."}, "notes": ["The moments are spins alone, and a site's is that within a sphere whose radius is about 0.4 of its atom's shortest bond. That holds only a third to three quarters of a 4d or 5d ion's spin.", "Without a U, the gap in r²SCAN+rVV10 of a compound with moments on an open d shell can be several times too narrow."], "caution": "Some of these results are doubtful; see the notes after them.", "values": {"magnetic_order": "ferromagnetic", "kind_of_order_is_decided_in_this_method": true, "net_moment_μB_per_formula_unit": 1.0, "magnetisation_T": 0.041, "site_moments_μB": {"Ta": 0.62}, "list_of_orders_from_another_structure_or_filling": [{"order": "parallel spins", "energy_meV_per_magnetic_atom": 0}, {"order": "spins opposed in 1/3 of the Ta–Ta pairs at 7.38 Å", "energy_meV_per_magnetic_atom": 4.6}, {"order": "spins opposed in 2/3 of the Ta–Ta pairs at 7.38 Å", "energy_meV_per_magnetic_atom": 7.6}, {"order": "spins opposed in all of the Ta–Ta pairs at 7.38 Å", "energy_meV_per_magnetic_atom": 89}]}, "structure": {"cell": {"a": 10.48}, "sites": [["Rb", "8c", 0.25, 0.25, 0.25], ["Ta", "4a", 0, 0, 0], ["Br", "24e", 0.2448, 0, 0]], "relaxed_in": "r²SCAN+rVV10", "starting_structure": "a calculated one, made by putting other elements into a structure from the Materials Project or the Crystallography Open Database and relaxing it with the learned potential PET-OMat"}, "ground_state": {"method": "r²SCAN+rVV10", "program": "dft", "energy_above_hull_meV_per_atom": 0}, "notes_on_the_results": {"notes": ["By their coarse meshes of k-points, the list's energies can be several meV off.", "The runs in the list of orders had another structure, spin state or filling of the orbitals than the ground state, so their energies don't measure the coupling of its spins.", "This is the lowest state found from 12 collinear starts. The list's distances and energies, per Ta, are from rougher runs with fewer k-points, on one structure close to the final one. With the two compared states relaxed and with the full k-points, the best other state lies 4.6 meV per Ta higher.", "Parallel spins gain 77 meV per Ta on leaving the crystal's symmetry, under which the electrons share a degenerate level's orbitals equally. That comes from filling some of those orbitals rather than others, together with the distortion, and mostly from the filling if the atoms hardly move.", "A distortion to a lower symmetry strains the crystal by up to 0.9% and shifts atoms by up to 0.01 Å, which is averaged out in the structure that is given.", "Its bands and formation energy have no values with spin–orbit coupling, since the further runs for that didn't find the crystal's gap again, even without the coupling.", "The sizes of their spin moments in μB with the coupling, and in brackets without it, are: Ta 0.60 (0.63), net 0.97 (1.00) per formula unit.", "The ground state leaves out spin–orbit coupling, which is strong on Ta, and can change or remove the moments, and with them the order and any gap."]}}